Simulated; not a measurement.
{"fragment": "CH3O", "formula": "CH3O", "covered_by": "CH2CHCH2*, 2 in the cell, or 1.8 a nm²", "face": "Ir(211)", "about": "Part of a network of reactions for the thermal atomic layer deposition of Ir on itself. The slab was cut from the crystal at rev-vdW-DF2's lattice (a = 3.859 Å), and is 8.5 Å thick, with its lowest 50% of atoms held. It has (111) terraces three atoms wide, between (100) steps. In rev-vdW-DF2's tests of this slab with Cl, CO and an adatom, a finer k-mesh than the energies' moved an energy of adsorption by up to 0.008 eV (0.4%), a wider cell (where the site was the same) by 0.009 eV (0.5%), and more held layers by 0.02 eV (1.2%), where the percentages are of those energies' mean size.", "method": "Plane-wave PAW DFT in our DFT code. rev-vdW-DF2 made the structures and vibrations, from starts that learned potentials proposed, and r²SCAN+rVV10, optB88-vdW and RPBE are single points on those structures. optB88-vdW is close kin to rev-vdW-DF2, so their agreement shows little. RPBE has no dispersion, so it binds large fragments too weakly, to the slab and to each other. A star marks what is adsorbed. Energies are electronic, with no zero-point energy unless they say so. PET-MAD ran with D3 dispersion. The slab is Ir72, with its lowest 36 atoms held, in a cell of 1.09 nm² by 25 Å, with a dipole correction. Its k-mesh is 2×2 shifted for structures and 3×3 shifted for energies, which are extrapolated from a Gaussian smearing of 0.2 eV. Each energy had a search for lower electronic states. rev-vdW-DF2's also tested for a magnet, and the other methods have spin only where it found one. In a bond or a structure the slab's atoms are marked (s) and the layer's (l), and z is from the slab's highest atom under the layer alone. Atoms count as bonded within 1.22 times the sum of their covalent radii plus 0.1 Å, and hollows of different stacking aren't told apart. Wavenumbers are with the slab held still, so by the reduced mass the stretch of a bond to one of its atoms is too low, by up to about half where that atom is much the lighter. The layer is held still too, so the stretch of a heavy atom's bond to one of its light atoms can be several times too low. The layer's copies are spectators, and whatever the equation names is added to them. Every structure has that same count, which stay whole on the slab but are arranged anew, and its energy is taken against the layer alone, as its own search arranged it, which needn't be the lowest way. What is added can squeeze the spectators into the rest of a small cell, which can cost more than on a wide face at this coverage. Only a metal atom that is added, bare or in a complex, may bond to spectators, and not if one of its ligands is their like. Any other bond to one counts as another species, and so as another step. Whether such a layer would form, or last at a process's temperature, isn't tested here.", "the_layer_alone_in_rev-vdW-DF2": {"copies_by_their_bonds": {"C to 1 Ir (×2); C to 2 Ir": 2}}, "known_errors": ["Against 9 binding energies of H, O and small molecules on Ru, Rh and Ir, derived from measurements, the mean absolute error was 0.33 eV (29% of the mean size) in rev-vdW-DF2, 0.49 (43%) in r²SCAN+rVV10, 0.33 (29%) in optB88-vdW and 0.29 (25%) in RPBE. In rev-vdW-DF2, all of them were too strong. RPBE's error is mostly that of NH₃ and two alkanes, which it binds too weakly or not at all. In rev-vdW-DF2, 7 differences between them of over 0.2 eV (0.61 on average) were 25% off, and 100% had the right sign. So rev-vdW-DF2 missed our pass mark (0.2 eV and 25%, with differences under 50% off and 85% right in sign). Trends between faces are barely tested. No measured case had a halogen, a precursor or a large ligand, or was on Mo or a compound.", "That check is of clean faces. Among spectators only two values were checked, water's binding among O on Ru and CO's barrier to burning among O on Rh (with 0.44 of a layer, against the measured 0.5), and the mean absolute error was 0.18 eV (20% of the mean size) in rev-vdW-DF2, 0.33 (37%) in r²SCAN+rVV10, 0.18 (21%) in optB88-vdW and 0.27 (30%) in RPBE. These are too few for a pass.", "A lower arrangement may exist. A fragment that is no step's reactant has seldom had such a start.", "Of 161 random states and tops on covered faces, a search twice as long from another seed found one lower by over 0.1 eV for 29 (18%), by 1.12 eV at most, and only a higher one for 25. It found one for 1 of the 2 that had none.", "In 14 random cases with no spin in the narrower cells, VASP's r²SCAN+rVV10 gave the saddles' heights over their two ends within 0.008 eV of this program's on average (1.0% of their mean size), and 0.04 eV at worst."], "search": "The learned potential PET-MAD relaxed 68 starts, and then 32 changes to the lowest. Some were set aside, as it bonded to a spectator (5 starts); it broke up (2 starts). Another learned potential relaxed the lowest again. DFT relaxed 5 of the proposed structures.", "reaction": "CH4(g) + H2O(g) → CH3O* + 1.5 H2(g)", "its_energy_eV": {"covered": {"rev-vdW-DF2": 0.41, "r²SCAN+rVV10": 0.4, "optB88-vdW": 0.31, "RPBE": 1.19, "range": "0.88 eV, 152% of their mean size (0.10 eV without RPBE)", "signs": "agree"}, "clean": {"rev-vdW-DF2": 0.26, "r²SCAN+rVV10": 0.21, "optB88-vdW": 0.18, "RPBE": 0.98}}, "rise_from_the_clean_face_eV": {"rev-vdW-DF2": 0.15, "r²SCAN+rVV10": 0.19, "optB88-vdW": 0.13, "RPBE": 0.21, "range": "0.08 eV, 47% of their mean size (0.06 eV without RPBE)", "signs": "agree"}, "in_rev-vdW-DF2": {"bonded": "O to 2 Ir", "bonded_on_the_clean_face": "O to 2 Ir", "bonds_to_the_slab_Å": {"O5–Ir(s)": [2.11, 2.11]}, "own_bonds_Å": {"C1–H2": 1.1, "C1–H3": 1.1, "C1–H4": 1.1, "C1–O5": 1.44}, "bader_charge_e": -0.43, "bader_charges_e": {"C1": 0.46, "H2": 0.04, "H3": 0.01, "H4": 0.01, "O5": -0.95}, "work_function_eV": {"the_layer_alone": 4.35, "with_it": 4.29}, "wavenumbers_cm-1": "83 127 139 230 328 369 963 1120 1128 1402 1416 1426 2898 2974 2982", "to_the_nearest_spectators_Å": ["H3–H(l) 2.53", "H4–H(l) 2.57"], "structure_Å": "C1 0.00 0.00 2.31; H2 0.56 0.67 1.63; H3 -0.69 0.59 2.93; H4 0.70 -0.55 2.96; O5 -0.78 -0.96 1.57; Ir(s) -2.00 -0.33 -0.04; Ir(s) 0.09 -2.03 -0.03; H(l) -3.17 0.87 2.56; H(l) 1.87 -2.80 2.52"}, "run_times": ["a search for a fragment's layers with the learned potential PET-MAD (136 atoms): 4,141 s on 16 vCPUs (AMD EPYC).", "anneals by molecular dynamics, and relaxations with a learned potential, and not DFT (88 atoms): 62 s on one shared H100.", "relaxations with a learned potential, and not DFT, 2 runs (88 to 93 atoms): 2 s each on one shared H100.", "rev-vdW-DF2 relaxation of a slab in our DFT code, 9 runs (88 to 93 atoms): 124 to 250 s each on 16 vCPUs (AMD EPYC, Intel Xeon).", "rev-vdW-DF2 single point on a slab in our DFT code, with a search for lower electronic states, 4 runs (88 to 93 atoms): 65 to 674 s each on 16 vCPUs (AMD EPYC, Intel Xeon).", "a search for a fragment's poses with the learned potential PET-MAD (77 atoms): 185 s on 16 vCPUs (Intel Xeon).", "a search for a fragment's poses among spectators with the learned potential PET-MAD (93 atoms): 426 s on 16 vCPUs (AMD EPYC).", "r²SCAN+rVV10 single point on a slab in our DFT code, with a search for lower electronic states, 2 runs (88 to 93 atoms): 233 to 243 s each on 16 vCPUs (AMD EPYC).", "optB88-vdW single point on a slab in our DFT code, with a search for lower electronic states, 2 runs (88 to 93 atoms): 68 to 123 s each on 16 vCPUs (AMD EPYC, Intel Xeon).", "RPBE single point on a slab in our DFT code, with a search for lower electronic states, 2 runs (88 to 93 atoms): 40 to 52 s each on 16 vCPUs (AMD EPYC).", "rev-vdW-DF2 force constants of an adsorbate by finite differences in our DFT code (93 atoms): 673 s on 16 vCPUs (AMD EPYC)."]}